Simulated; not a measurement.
{"formula": "Cu3Sn", "space_group": "P6_3/mmc", "property": "pair of antisites", "of": {"defect": "Cu and Sn on each other's sites", "charge": 0}, "method": {"name": "r²SCAN supercell, relaxed in a fixed cell", "program": "dft", "known_error": "It wasn't checked against measurement; in seven tests a larger cell changed it by up to 0.34 eV, and may change it by more where the two atoms aren't neighbours or leave their sites."}, "notes": ["Two nearby atoms of unlike elements, from among Cu and Sn, were exchanged in a supercell of 48 atoms that repeats every 9.5 Å, and all atoms were relaxed in the fixed cell.", "The values leave out spin–orbit coupling.", "The remaining notes are on the crystal's structure and ground state.", "r²SCAN puts grey tin, the reference for Sn, about 0.1 eV per atom too far below white tin, the metal (against the real difference in Mehl et al., arXiv:2010.07168). So a metal's formation energy can be about 0.1 eV too high for each Sn atom, as our fit to measured intermetallics also finds, with a wide scatter. That changes its energy above the hull only where elemental Sn is a competing phase."], "values": {"energy_to_exchange_two_nearby_atoms_eV": 1.26}, "structure": {"cell": {"a": 5.512, "c": 4.27}, "sites": [["Cu", "6h", 0.8446, 0.6892, 0.25], ["Sn", "2c", "1/3", "2/3", 0.25]], "relaxed_in": "r²SCAN", "starting_structure": "a calculated one from the Materials Project"}, "ground_state": {"method": "r²SCAN", "program": "dft", "energy_above_hull_meV_per_atom": 26, "magnetic_order": "none"}, "notes_on_the_results": {"notes": ["The cheapest pair is Cu–Sn (2.73 Å), whose exchange takes 1.26 eV.", "The mean distance to the atoms that were nearest to each site goes from 2.65 to 2.77 Å with Sn on Cu's site (7 Cu and 3 Sn, which end at 2.60 to 3.00 Å) and from 2.74 to 2.64 Å with Cu on Sn's site (1 Sn and 11 Cu, which end at 2.54 to 2.79 Å).", "A learned potential (PET-OMat) gave DFT its first guesses, and found no other low minimum by pushing the atoms around this pair, leaving aside any in which it goes back. Also relaxed: Cu–Sn (2.76 Å), 0.01 eV higher."]}, "run_times": {"this_property": ["The learned potential PET-OMat, relaxations of a supercell with an antisite pair (48 atoms, 2 defect positions): 26 s on 16 vCPUs (AMD EPYC).", "r²SCAN relaxation in a fixed cell, 3 runs (48 atoms, 3×3×3 k-mesh, 4 steps): 82 to 88 s each on 16 vCPUs (AMD EPYC), summing to 4.2 min.", "r²SCAN single point, 6 runs (48 atoms): from 1.7 min (3×3×3 k-mesh, spin-polarised) to 5.3 min (6×6×6 k-mesh) on 16 vCPUs (AMD EPYC), summing to 18 min.", "r²SCAN single point, 2 runs (8 atoms): 7 s (162 k-points) and 21 s (1,296 k-points) on 4 vCPUs (AMD EPYC).", "Together these used 6.0 vCPU-hours.", "Its runs, timed or not, include those on the perfect crystal."]}}